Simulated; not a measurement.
{"formula": "In3AsTe3", "space_group": "Cm", "property": "surface energy and band edges", "of": {"face": "(1 1 0)", "terminations": ["Te, with In at 0.81 Å and As at 1.08 Å beneath it as cut", "Te, with In at 0.37 Å beneath it as cut"]}, "method": {"name": "r²SCAN+rVV10 on a slab", "program": "dft"}, "notes": ["The cut breaks 3.5 In–Te (2.83 to 2.85 Å) and 1.8 In–As (2.66 Å) bonds per nm², for the two new faces together.", "The slab's two sides differ, so its energy and stress are their means, and any pair of numbers is in the order of the terminations.", "The slab is bare and stoichiometric. A learned potential (PET-OMat) chose its cut.", "The values leave out spin–orbit coupling.", "The remaining notes are on the crystal's structure and ground state.", "The ground state's two gaps alone don't show whether spin–orbit coupling has inverted the bands."], "caution": "Some of these results are doubtful; see the notes after them.", "structure": {"cell": {"a": 14.467, "b": 4.343, "c": 7.574, "beta": 99.51}, "sites": [["In", "2a", 0, 0, 0], ["In", "2a", 0.2426, 0, 0.774], ["In", "2a", 0.4942, 0, 0.5207], ["As", "2a", 0.4293, 0, 0.8245], ["Te", "2a", 0.1902, 0, 0.1027], ["Te", "2a", 0.6894, 0, 0.5347], ["Te", "2a", 0.9116, 0, 0.3126]], "relaxed_in": "r²SCAN+rVV10", "starting_structure": "a calculated one, made by putting other elements into a structure from the Materials Project or the Crystallography Open Database and relaxing it with the learned potential PET-OMat", "slab": {"atoms": 42, "thickness_A": 24.9, "surface_cell": {"a": 7.55, "b": 7.57, "gamma": 99.1}}}, "values": {"mean_surface_energy_J_per_m2": null, "ionisation_energy_eV": null, "electron_affinity_eV": null}, "ground_state": {"method": "r²SCAN+rVV10", "program": "dft", "energy_above_hull_meV_per_atom": 9, "magnetic_order": "none"}, "notes_on_the_results": {"notes": ["As cut, the slab seems to have an electric field inside, from a polar cut or from charge that passes between its sides, and it wasn't relaxed. Another termination of this face needn't have one. Such a field tilts a slab's levels, and makes its energy depend on its thickness. So its figures are unreliable, and none is given as a value.", "The remaining notes are on the crystal's structure and ground state.", "In r²SCAN+rVV10, a gap as narrow as this crystal's is often half the real one, or less."], "on_the_method": {"known_error": "None applies, since it gives no value."}}, "run_times": {"this_property": ["The learned potential PET-OMat, first guess at the structure, which DFT may not use (7 atoms): 15 s on 4 vCPUs (AMD EPYC).", "The learned potential PET-OMat, screening and relaxations of candidate slabs, 4 runs (at most 128 atoms): from 56 s (1 face) to 4.3 min (14 faces) on 16 vCPUs, summing to 7.2 min.", "r²SCAN+rVV10 single point, 26 runs: from 15 s (14 atoms, 80 k-points) to 8.9 min (84 atoms, 32 k-points, cell with vacuum) on 16 vCPUs, summing to 54 min.", "r²SCAN+rVV10 single point, 5 runs (7 atoms): from 27 s (126 k-points) to 2.2 min (936 k-points) on 4 vCPUs, summing to 4.1 min.", "r²SCAN+rVV10 relaxation in a fixed cell, 8 runs (cell with vacuum): from 59 s (21 atoms, 18 k-points, 5 steps) to 9.9 min (42 atoms, 25 k-points, 16 steps) on 16 vCPUs (AMD EPYC), summing to 26 min.", "r²SCAN+rVV10 single point with band energies, 2 runs (cell with vacuum): 3.0 min (28 atoms, 78 k-points, bands at 24 k-points) and 4.7 min (42 atoms, 56 k-points, bands at 20 k-points) on 16 vCPUs (AMD EPYC).", "r²SCAN+rVV10 single point with band energies, 2 runs (7 atoms, bands at 1 k-point): 12 s (72 k-points) and 16 s (80 k-points) on 4 vCPUs (AMD EPYC).", "HSE06 single point with band energies, 2 runs (7 atoms, 72 k-points): 30 s (bands at 5 k-points) and 32 s (bands at 1 k-point) on 16 vCPUs (AMD EPYC).", "HSE06 single point, 2 runs (cell with vacuum): 21 min (21 atoms, 15 k-points) and 24 min (28 atoms, 9 k-points) on 16 vCPUs (AMD EPYC).", "Together these used 38 vCPU-hours.", "These runs were for 6 cuts of its faces together."]}}